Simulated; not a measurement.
{"property": "adsorption energy beyond DFT", "adsorbate": "HCl", "adsorbate_name": "hydrogen chloride", "adsorbate_formula": "HCl", "surface": "bare bixbyite Y₂O₃(111)", "series": ["Adsorption of the hydrides of Si, P, S and Cl on bare bixbyite Y₂O₃(111), changing the element", "Adsorption of the hydrogen halides on bare bixbyite Y₂O₃(111), changing the halogen", "Adsorption of chlorinating gases on bare bixbyite Y₂O₃(111), changing the gas", "Adsorption of HCl on bare oxides, changing the oxide", "Adsorption of HCl on bixbyite Y₂O₃(111), changing how the surface is ended"], "definition": "The energy of the slab with one adsorbate, less those of the relaxed clean slab and the free adsorbate, so that a negative one means binding. It has no zero-point, thermal or spin–orbit term.", "slab": "The slab was cut from the bulk crystal, with 3 trilayers, of which the lowest is held. Its back is bare and relaxed. Its cell has 72 O and 48 Y, and one adsorbate on one side, which is 0.52 per nm².", "structures": "A value beyond DFT is from single points on r²SCAN+rVV10's lattice and structures, and not at its own minimum. The structure with the adsorbate is the lowest found in which it stays whole, from poses that learned potentials proposed. Its Cl is bonded to 2 Y of the surface.", "methods": {"RPA": "Exact exchange and the RPA's correlation on PBEsol's orbitals, with PAW, cutoffs of 570 eV for the orbitals and 200 eV for the response, and the DFT code's own corrections for that cutoff and for the mesh. It takes the whole slab, without spin, in a cell 20 Å high, with the Γ point, and the free adsorbate in a box. rSE adds renormalised single excitations.", "the functionals": "Plane-wave PAW DFT, with a dipole correction and Gaussian smearing of 0.01 eV, extrapolated to none. r²SCAN+rVV10 relaxed the slabs at a cutoff of 570 eV with the Γ point. rev-vdW-DF2, RPBE-D3, HSE06-D3 and ωB97M-V are self-consistent single points on those structures, at 510 eV (570 for ωB97M-V). D3 is the dftd3 library's, with zero damping for RPBE and Becke–Johnson damping for HSE06. The free adsorbate is in a box, at Γ. The DFT code's cutoffs are the middle of a smooth edge, and its single points have its search for lower electronic states. The slab's runs have no spin, and that with the adsorbate was tested for a magnetic state."}, "known_errors": {"beyond DFT": "This sort of face and adsorbate is unchecked against measurements. Against 13 measured energies of small molecules on bare TiO₂, RPA+rSE erred by 0.23 eV (29%) on average, nearly all by binding too strongly, which missed our marks; RPA erred by 0.06 eV (8%) on average, which met our marks; r²SCAN+rVV10 erred by 0.14 eV (18%) in the same cases. rSE can overshoot in bonds to a metal with an empty d shell. In 76 adsorptions on covalent faces, mostly weak ones (with a median of 0.4 eV), correcting a cluster to CCSD(T) moved RPA+rSE by 0.03 eV (6%) on average, and the RPA alone lay 0.09 eV (17%) from the result. In tests of convergence alone, a finer mesh or a higher response cutoff moved the RPA by 0.01 eV (1%) on average.", "the functionals": "Against 25 measured energies of small molecules on bare MgO, TiO₂ and ZnO, r²SCAN+rVV10 passed our check. It missed them by 0.12 eV on average (20% of their mean), always binding too strongly, and changes between like cases by 0.08 eV (23%). The other methods' errors in the energies were 9% in rev-vdW-DF2, 17% in RPBE-D3, 24% in HSE06-D3 and 19% in ωB97M-V. None of those adsorbates had Cl, so this case counts as unchecked. In 76 adsorptions of molecules on silicon and, less often, its oxide and nitride, mostly weak ones, the mean differences from our values corrected to CCSD(T) were 8% (0.05 eV) for r²SCAN+rVV10, 10% for rev-vdW-DF2, 12% for ωB97M-V, 15% for RPBE-D3 and 17% for HSE06-D3. In 70 random cases, two searches that were at least as thorough as this one differed by over 0.05 eV in five (by up to 1.2 eV, or about 50%), and in a sixth only one of them found a minimum with the molecule whole. So a lower structure is missed in a few per cent or more. In 25 cases, 1.3 to 2 times the area moved the energy by 0.02 eV on average (1%), and 0.19 at most. In 27 cases on nine crystalline faces, a slab half as thick again moved it by 0.01 eV on average (1%) and 0.08 at most, but on rutile TiO₂(110) the thickness moved it by up to 0.3 eV (12%)."}, "notes": ["In r²SCAN+rVV10 the search also met a lower product of a reaction, so the whole adsorbate is at best metastable."], "adsorption_energy_eV": {"RPA+rSE": -0.44, "RPA": -0.32, "r²SCAN+rVV10": -0.44, "rev-vdW-DF2": -0.37, "RPBE-D3": -0.3, "HSE06-D3": -0.44, "ωB97M-V": -0.44}, "agreement": "All the methods agree on the sign.", "parts_of_RPA+rSE_eV": {"without_correlation": 0.1, "RPA_correlation": -0.42, "single_excitations": -0.12}, "structure": {"about": "In Å, from the slab's nearest atom, with z along the outward normal.", "cell_ang": [[14.966, 0.0, 0.0], [-7.483, 12.961, 0.0], [0.0, 0.0, 25.0]], "adsorbate": ["Cl 0.48 1.77 2.69", "H -0.67 2.07 3.19"], "nearest_atoms_of_the_slab": ["Y 0.00 0.00 0.00", "Y 1.87 3.59 0.36", "O 3.47 2.37 1.24", "O 1.44 1.58 -0.58", "O 1.83 -0.94 0.77", "O -1.88 1.19 -0.15", "Y -2.29 3.48 0.18", "O -0.21 4.16 -0.42", "Y 3.42 0.44 0.18", "O -4.17 2.57 0.79"]}, "run_times": ["the RPA on PBEsol's orbitals, in the DFT code, 3 runs (2 to 122 atoms): 21 to 97 s each on one H200."]}